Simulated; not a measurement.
{"formula": "Mg3Pt2Ge3", "space_group": "Cmcm", "property": "electric field gradients and quadrupole couplings", "method": {"name": "r²SCAN", "program": "dft", "known_error": "These runs use's own PAW data, which differ from the ground state's."}, "notes": ["The gradients are for atoms at rest. Vzz is the tensor's principal value of largest size. A coupling is the size of eQVzz/h, for the isotope's tabulated quadrupole moment Q (Stone, IAEA, INDC(NDS)-0833, 2021). A site's number counts its element's sites in the structure's order.", "Spin–orbit coupling is left out, which can move the gradients at and beside Pt. In our tests it moved some heavy elements' by next to nothing, and Bi's in Bi₂Se₃ by over half.", "We haven't compared a gradient at Pt with measurement, so the known error doesn't cover it."], "caution": "Some of these results are doubtful; see the notes after them.", "structure": {"cell": {"a": 4.161, "b": 9.639, "c": 14.197}, "sites": [["Mg", "4c", 0, 0.146, 0.25], ["Mg", "8f", 0, 0.4225, 0.1218], ["Pt", "8f", 0, 0.2913, 0.6076], ["Ge", "4c", 0, 0.8607, 0.25], ["Ge", "8f", 0, 0.1218, 0.0335]], "relaxed_in": "r²SCAN", "starting_structure": "a guess, made by putting other elements into a known structure and scaling its cell"}, "values": {"sites": {"Mg1": {"Vzz_1e21_V_per_m2": 0.17, "asymmetry": 0.75, "isotope": "25Mg", "quadrupole_coupling_size_MHz": 0.842, "highest_NQR_line_MHz": 0.232}, "Mg2": {"Vzz_1e21_V_per_m2": -1.48, "asymmetry": 0.92, "isotope": "25Mg", "quadrupole_coupling_size_MHz": 7.11, "highest_NQR_line_MHz": 1.9}, "Pt": {"Vzz_1e21_V_per_m2": 16.6, "asymmetry": 0.53, "Vzz_axis": "towards a neighbouring Ge"}, "Ge1": {"Vzz_1e21_V_per_m2": -3.53, "asymmetry": 0.35, "isotope": "73Ge", "quadrupole_coupling_size_MHz": 16.7, "highest_NQR_line_MHz": 2.76}, "Ge2": {"Vzz_1e21_V_per_m2": 6.89, "asymmetry": 0.85, "isotope": "73Ge", "quadrupole_coupling_size_MHz": 32.6, "highest_NQR_line_MHz": 5.11}}}, "ground_state": {"method": "r²SCAN", "program": "dft", "energy_above_hull_meV_per_atom": 14, "magnetic_order": "none"}, "notes_on_the_results": {"notes": ["By Löwdin's projections in the DFT code, Pt's d orbitals hold 9.14 electrons, and dxy + dx²−y² − (dxz + dyz)/2 − dz² is −0.05, with z along the axis of Vzz. These counts move charge from anions to cations, so they compare only between sites with like neighbours, and to about 0.03 electron. A positive imbalance makes Vzz more positive, but uneven p orbitals, which aren't counted, often outweigh it.", "The gradient at Pt is what is left of large parts that cancel.", "At Mg1, Mg2, Ge1 and Ge2, a coarser mesh of k-points may change the gradient by up to a quarter, or by 0.04 × 10²¹ V/m² where it is small.", "Where the asymmetry is near 1, Vzz's sign and axis say little."]}, "run_times": {"this_property": ["r²SCAN single point with electric field gradients (16 atoms, 768 k-points): 5.3 min on 4 vCPUs (Intel Xeon).", "r²SCAN single point with electric field gradients on a coarser k-mesh as a check (16 atoms, 300 k-points): 2.7 min on 4 vCPUs (Intel Xeon).", "r²SCAN single point (16 atoms, 300 k-points): 46 s on 16 vCPUs (Intel Xeon).", "Together these used 44 vCPU-minutes."]}}